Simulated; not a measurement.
{"formula": "TiPd12Sb3", "space_group": "P4/mmm", "property": "Bader charges", "method": {"name": "r²SCAN, with Bader's analysis of the density", "program": "our DFT code", "known_error": "In our tests on over 100 crystals, our DFT code's and VASP's mean charges of an element differed by 0.01 e in the median, and by about 0.3 e at most, in perchlorates, where our DFT code's match a calculation with all the electrons."}, "notes": ["Sites are numbered by element in the order of the structure's list, and are given only where an element's atoms differ by 0.05 e or more.", "A Bader charge is not an oxidation state: in a salt it's usually smaller, and in an alloy it also counts how the atoms share the space.", "Our own script averages the atoms' charges, and gives any maximum of the density on a bond between two like atoms of a non-metal or metalloid to those atoms.", "Electrons between the atoms, as in an electride, count as an atom's unless the density has a maximum there.", "The values leave out spin–orbit coupling."], "structure": {"cell": {"a": 3.988, "c": 15.978}, "sites": [["Ti", "1a", 0, 0, 0], ["Pd", "1c", 0.5, 0.5, 0], ["Pd", "1d", 0.5, 0.5, 0.5], ["Pd", "2h", 0.5, 0.5, 0.2455], ["Pd", "4i", 0, 0.5, 0.1169], ["Pd", "4i", 0, 0.5, 0.3726], ["Sb", "1b", 0, 0, 0.5], ["Sb", "2g", 0, 0, 0.2464]], "relaxed_in": "r²SCAN", "starting_structure": "a calculated one from the Alexandria database"}, "values": {"mean_charges_e": {"Ti": 1.59, "Pd": -0.28, "Sb": 0.59}, "charges_of_unlike_sites_e": {"Pd1": -0.43, "Pd2": -0.21, "Pd3": -0.23, "Pd4": -0.37, "Pd5": -0.2}, "mean_basin_volumes_Å3": {"Ti": 9.7, "Pd": 16.0, "Sb": 17.4}}, "ground_state": {"method": "r²SCAN", "program": "our DFT code", "energy_above_hull_meV_per_atom": 58, "magnetic_order": "none"}, "run_times": {"this_property": ["Our DFT code, r²SCAN single point with Bader charges (16 atoms, 864 k-points): 35 s on 16 vCPUs (Intel Xeon)."]}}